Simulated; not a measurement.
{"formula": "Pd4AlSi", "space_group": "Pnma", "property": "relaxed structure and formation energy", "method": {"name": "r²SCAN", "program": "dft", "known_error": "On alloys and other crystals with few anions or none in our tests, it missed measured formation enthalpies by 0.05 eV per atom and volumes by 1.5% on average. Its competing phases and elements may have used any of our builds. Put on one zero, their energies agreed within 0.13 meV per atom in nine of ten, but about one magnetic run in fifty ended in another state."}, "notes": ["A learned potential took the relaxation's first steps, and DFT finished it. No distortion of lower symmetry was looked for, except any that an order of spins or orbitals brings, so the crystal may be unstable against one.", "The hull is built from a list of measured and predicted phases of these elements, in the same method. Most of those were relaxed by a learned potential and then loosely by DFT, which in a few left the potential's cell as it was.", "In our tests the cohesive energies of 22 transition metals missed by 0.4 eV per atom on average, and a compound carries its elements' errors in proportion.", "The states at the Fermi level are averaged over about 0.1 eV.", "A label such as Pd1 counts that element's sites, in the structure's order.", "The formation energy is relative to fcc Pd (ferromagnetic in r²SCAN, unlike the real metal; the moments lower that metal by about 10 meV per Pd atom), fcc Al and diamond Si.", "Our list of phases has no other structure of this formula, so none was compared."], "structure": {"cell": {"a": 6.669, "b": 3.713, "c": 14.124}, "sites": [["Pd", "4c", 0.0019, 0.25, 0.0747], ["Pd", "4c", 0.0956, 0.25, 0.7764], ["Pd", "4c", 0.1065, 0.25, 0.3434], ["Pd", "4c", 0.1547, 0.25, 0.5675], ["Al", "4c", 0.2623, 0.25, 0.9442], ["Si", "4c", 0.2507, 0.25, 0.189]], "relaxed_in": "r²SCAN", "before_relaxation": {"source": "a calculated one from the Alexandria database", "space_group": "Pnma", "cell": {"a": 6.683, "b": 3.747, "c": 14.3}, "sites": [["Pd", "4c", 0.001, 0.25, 0.0743], ["Pd", "4c", 0.0915, 0.25, 0.7775], ["Pd", "4c", 0.1052, 0.25, 0.3441], ["Pd", "4c", 0.1579, 0.25, 0.5686], ["Al", "4c", 0.2636, 0.25, 0.9447], ["Si", "4c", 0.248, 0.25, 0.1903]]}}, "values": {"formation_energy_eV_per_atom": -0.723, "energy_above_hull_meV_per_atom": 35, "cohesive_energy_eV_per_atom": 4.83, "band_gap_eV": 0.0, "states_at_fermi_level_per_eV_per_atom": 0.29, "unenhanced_sommerfeld_coefficient_mJ_per_K2_per_mol_of_atoms": 0.68, "density_g_per_cm3": 9.13, "volume_Å3_per_atom": 14.57, "magnetic_order": "none", "dimensions_of_bonding": 3, "is_polar": false, "nearest_neighbours_Å": {"Pd–Si": 2.32, "Pd–Al": 2.5}, "neighbours": {"Pd1": "1 Si at 2.32 Å, 3 Al (1 at 2.53 and 2 at 2.57 Å) and 8 Pd at 2.81 to 3.07 Å [distorted cuboctahedron]", "Pd2": "4 Si (2 at 2.45 and 2 at 3.00 Å), 1 Al at 2.62 Å and 7 Pd (2 at 2.85, 4 at 2.88 and 1 at 2.98 Å)", "Pd3": "2 Si at 2.38 and 2.42 Å, 2 Al at 2.50 Å and 8 Pd at 2.84 to 3.18 Å [distorted cuboctahedron]", "Pd4": "3 Al (2 at 2.60 and 1 at 2.62 Å), 2 Si at 2.61 Å and 7 Pd at 2.84 to 3.18 Å", "Al": "9 Pd at 2.50 to 2.62 Å", "Si": "9 Pd (7 at 2.32 to 2.61 and 2 at 3.00 Å)"}, "shortest_distances_of_other_pairs_Å": {"Al–Si": 3.46, "Al–Al": 3.71, "Si–Si": 3.71}, "lowest_mixture_of_other_formulas": [{"formula": "Pd8AlSi3", "space_group": "Pm", "share_of_atoms": 0.667, "formation_energy_eV_per_atom": -0.722, "structure_is_from": "our own calculations"}, {"formula": "Pd2Al", "space_group": "Pnma", "share_of_atoms": 0.333, "formation_energy_eV_per_atom": -0.828, "structure_is_from": "the Materials Project"}], "energy_above_that_mixture_meV_per_atom": 35}, "notes_on_the_results": {"notes": ["The relaxed crystal is itself among the listed phases, one from Alexandria.", "No lower state came from starting with parallel spins."]}, "run_times": {"relaxation_and_ground_state": ["The learned potential PET-MAD, first guess at the structure, which DFT may not use (24 atoms): 14 s on 4 vCPUs (AMD EPYC).", "r²SCAN single point, 3 runs (24 atoms, spin-polarised): from 21 s (24 k-points) to 87 s (96 k-points, light settings) on 4 vCPUs (Intel Xeon), summing to 2.5 min.", "r²SCAN single point (24 atoms, 96 k-points, light settings): 3 s on one H100 GPU.", "r²SCAN single point (24 atoms, 264 k-points): 15 s on 16 vCPUs (AMD EPYC).", "r²SCAN relaxation (24 atoms, 112 k-points, 6 steps): 81 s on 4 vCPUs (Intel Xeon 6975P-C).", "r²SCAN single point with band energies (24 atoms, 140 k-points, bands at 144 k-points): 28 s on 16 vCPUs (AMD EPYC).", "Together these used 28 vCPU-minutes and 3 s of an H100."]}}